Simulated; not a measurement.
{"formula": "Ca5Ga5Sn", "space_group": "P-6m2", "property": "electric field gradients and quadrupole couplings", "method": {"name": "r²SCAN", "program": "dft", "known_error": "In our tests on 74 crystals, 83 quadrupole couplings of various elements lay typically 10% from the measured ones, and within 25% four times in five, though small ones can be far off."}, "notes": ["The gradients are for atoms at rest. Vzz is the tensor's principal value of largest size. A coupling is the size of eQVzz/h, for the isotope's tabulated quadrupole moment Q (Stone, IAEA, INDC(NDS)-0833, 2021). A site's number counts its element's sites in the structure's order.", "Spin–orbit coupling is left out, which can move the gradients at and beside Sn. In our tests it moved some heavy elements' by next to nothing, and Bi's in Bi₂Se₃ by over half."], "caution": "Some of these results are doubtful; see the notes after them.", "structure": {"cell": {"a": 5.503, "c": 10.09}, "sites": [["Ca", "1a", 0, 0, 0], ["Ca", "2h", "1/3", "2/3", 0.329], ["Ca", "2i", "2/3", "1/3", 0.1947], ["Ga", "2g", 0, 0, 0.2973], ["Ga", "3k", 0.8262, 0.1738, 0.5], ["Sn", "1c", "1/3", "2/3", 0]], "relaxed_in": "r²SCAN", "starting_structure": "a calculated one from the Alexandria database"}, "values": {"sites": {"Ca1": {"Vzz_1e21_V_per_m2": -1.86, "asymmetry": 0.0, "isotope": "43Ca", "quadrupole_coupling_size_MHz": 1.84, "highest_NQR_line_MHz": 0.394}, "Ca2": {"Vzz_1e21_V_per_m2": 0.07, "asymmetry": 0.0, "isotope": "43Ca", "quadrupole_coupling_size_MHz": 0.066, "highest_NQR_line_MHz": 0.014}, "Ca3": {"Vzz_1e21_V_per_m2": 0.0}, "Ga1": {"Vzz_1e21_V_per_m2": -2.9, "asymmetry": 0.0, "Vzz_axis": "along c", "isotope": "69Ga", "quadrupole_coupling_size_MHz": 12.0, "highest_NQR_line_MHz": 6.0}, "Ga2": {"Vzz_1e21_V_per_m2": 3.18, "asymmetry": 0.64, "Vzz_axis": "at right angles to c", "isotope": "69Ga", "quadrupole_coupling_size_MHz": 13.1, "highest_NQR_line_MHz": 7.0}, "Sn": {"Vzz_1e21_V_per_m2": null}}}, "ground_state": {"method": "r²SCAN", "program": "dft", "energy_above_hull_meV_per_atom": 56, "magnetic_order": "none"}, "notes_on_the_results": {"notes": ["In 10²¹ V/m², Vzz comes out as +2.62 (asymmetry 0.00) at Sn. That isn't given as a value, since it changes much with the k-points.", "At Ga1, a coarser mesh of k-points changes the gradient by 8%.", "By Löwdin's projections, Ga1's p orbital along the axis of Vzz holds 0.85 electrons, and the two across it 0.81 each on average; Ga2's p orbital along the axis of Vzz holds 0.65 electrons, and the two across it 0.82 each on average. These counts move charge from anions to cations, so they compare only between sites with like neighbours, and to about 0.03 electron. In our tests an imbalance of under 0.2 electron followed the gradient poorly.", "At Ca3, Vzz is under 0.005 in size, and is counted as zero.", "At Ca1 and Ca2, a coarser mesh of k-points may change the gradient by up to a quarter, or by 0.04 × 10²¹ V/m² where it is small."]}, "run_times": {"this_property": ["r²SCAN single point with electric field gradients (11 atoms, 1,008 k-points): 13 s on 16 vCPUs (AMD EPYC).", "r²SCAN single point with electric field gradients (11 atoms, 405 k-points): 26 s on 4 vCPUs (AMD EPYC).", "r²SCAN single point (11 atoms, 405 k-points): 36 s on 4 vCPUs (AMD EPYC).", "Together these used 7.6 vCPU-minutes."]}}